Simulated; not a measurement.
{"formula": "Na2MnGaF7", "space_group": "P3_121", "property": "a calculation that gave no result", "of": {"calculation": "magnetocrystalline anisotropy", "settings": {"functional": "r2SCAN", "self-consistent": false}}, "method": {"name": "magnetocrystalline anisotropy, for the crystal as relaxed in r²SCAN+U (U = 1.7 eV on Mn)", "program": "dft"}, "notes": ["The remaining notes are on the crystal's structure and ground state.", "In our tests on five chlorides and bromides, the gap in r²SCAN with a U was up to 1.5 eV too narrow. We have tested no fluoride, whose gap may be several eV too narrow.", "r²SCAN+U can choose the wrong magnetic order, or give one to a crystal that really has none."], "caution": "The crystal's structure or ground state is in some doubt; see the notes after the results.", "structure": {"cell": {"a": 7.363, "c": 18.105}, "sites": [["Na", "3a", 0.1616, 0, "1/3"], ["Na", "3b", 0.137, 0, "5/6"], ["Na", "6c", 0.1026, 0.4943, 0.8354], ["Mn", "6c", 0.166, 0.5066, 0.3262], ["Ga", "3a", 0.6687, 0, "1/3"], ["Ga", "3b", 0.6849, 0, "5/6"], ["F", "6c", 0.0422, 0.6183, 0.9536], ["F", "6c", 0.0501, 0.2354, 0.0303], ["F", "6c", 0.0556, 0.205, 0.5501], ["F", "6c", 0.087, 0.7106, 0.5661], ["F", "6c", 0.1498, 0.5692, 0.2145], ["F", "6c", 0.1872, 0.5738, 0.6934], ["F", "6c", 0.2015, 0.4199, 0.4319]], "relaxed_in": "r²SCAN+U (U = 1.7 eV on Mn)", "starting_structure": "a measured one from the Crystallography Open Database"}, "ground_state": {"method": "r²SCAN+U", "program": "dft", "energy_above_hull_meV_per_atom": 15, "magnetic_order": "antiferromagnetic"}, "notes_on_the_results": {"notes": ["The anisotropy is not settled, since the spins' response to spin–orbit coupling comes out unstable. An unstable response may be the method's fault, or the calculated collinear order may be no minimum.", "The remaining notes are on the crystal's structure and ground state.", "In rougher runs, whose k-points may differ, another magnetic order lies only 1.6 meV per Mn above the one that is given, and has a gap in r²SCAN+U that is about 0.4 eV narrower."]}, "run_times": {"this_calculation": ["r²SCAN single point with force-theorem magnetic anisotropy, stopped by an error, 3 runs (66 atoms, 9 k-points, spin-polarised): 4.5 to 12 min each on 16 vCPUs, summing to 24 min."]}}